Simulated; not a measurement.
{"formula": "SbP4O12", "space_group": "C2/c", "property": "band gap", "method": {"name": "HSE06, without phonons or spin–orbit coupling, but for the values that name the coupling", "program": "dft", "known_error": "We have no test on such magnets, and in our tests on 44 magnetic insulators of 3d metals HSE06 missed the measured gap by 0.7 eV on average."}, "notes": ["Whether the gap is direct is judged in the zone of the magnetic cell, which is twice as large as the crystal's primitive cell and folds its bands.", "That is with the moments along c, and is only an estimate, since a magnet's band edges may be other states in the two methods.", "The remaining notes are on the crystal's structure and ground state.", "r²SCAN can choose the wrong magnetic order, or give one to a crystal that really has none."], "caution": "The crystal's structure or ground state is in some doubt; see the notes after the results.", "values": {"band_gap_eV": 1.23, "gap_type": "indirect, but nearly direct", "least_direct_gap_eV": 1.26, "band_gap_with_spin_orbit_eV": 1.23, "sizes_of_the_largest_moments_within_atomic_spheres_μB": {"Sb": 0.21}}, "structure": {"cell": {"a": 15.633, "b": 7.065, "c": 9.123, "beta": 124.24}, "sites": [["Sb", "4e", 0, 0.1996, 0.25], ["P", "8f", 0.1369, 0.4709, 0.1243], ["P", "8f", 0.1423, 0.1314, 0.6866], ["O", "8f", 0.0586, 0.0478, 0.6968], ["O", "8f", 0.0641, 0.4897, 0.4326], ["O", "8f", 0.1217, 0.3015, 0.2069], ["O", "8f", 0.131, 0.1171, 0.5112], ["O", "8f", 0.1525, 0.3478, 0.742], ["O", "8f", 0.25, 0.451, 0.1609]], "relaxed_in": "r²SCAN", "starting_structure": "a calculated one from the Materials Project"}, "ground_state": {"method": "r²SCAN", "program": "dft", "energy_above_hull_meV_per_atom": 42, "band_gap_eV": 0.5, "band_gap_with_spin_orbit_eV": 0.5, "magnetic_order": "antiferromagnetic"}, "notes_on_the_results": {"notes": ["Spin–orbit coupling doesn't change the gap in r²SCAN on this structure, and so is taken not to change HSE06's.", "The remaining notes are on the crystal's structure and ground state.", "Learned potentials relaxed some other structures of this formula and put them higher, and DFT didn't calculate them, so one may still be lower.", "By the formula's charges, its Sb has a partly filled s shell, so in the real crystal those ions may split into two valences, and have no moments. In our tests the lowest forms of BaBiO₃, SrBiO₃ and BiO₂ had two Bi sites and no moments."]}, "run_times": {"this_property": ["HSE06 single point with band energies (68 atoms, 12 k-points, bands at 8 k-points, spin-polarised): 2.2 min on 32 vCPUs (AMD EPYC)."]}}